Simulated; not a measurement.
{"formula": "GaAlSbAs", "space_group": "R3m", "property": "relaxed structure and formation energy", "method": {"name": "r²SCAN+rVV10", "program": "dft", "known_error": "On compounds with a large volume per atom in our tests, it missed measured formation enthalpies by 0.06 eV per atom and volumes by 1.7% on average. Its competing phases and elements may have used one too. Put on one zero, their energies agreed within 0.13 meV per atom in nine of ten, but about one magnetic run in fifty ended in another state."}, "notes": ["A learned potential took the relaxation's first steps, and DFT finished it. No distortion of lower symmetry was looked for, except any that an order of spins or orbitals brings, so the crystal may be unstable against one.", "The values with spin–orbit coupling rest on a further run, with no atom moved. All the others leave it out.", "The hull is built from a list of measured and predicted phases of these elements, in the same method. Most of those were relaxed by a learned potential and then loosely by DFT, which in a few left the potential's cell as it was.", "Our list of phases has no other structure of this formula, so none was compared."], "caution": "Some of these results are doubtful; see the notes after them.", "structure": {"cell": {"a": 4.178, "c": 20.489}, "sites": [["Ga", "3a", 0, 0, 0], ["Al", "3a", 0, 0, 0.4901], ["Sb", "3a", 0, 0, 0.8712], ["As", "3a", 0, 0, 0.3704]], "relaxed_in": "r²SCAN+rVV10", "before_relaxation": {"source": "a calculated one from the Alexandria database", "space_group": "R3m", "cell": {"a": 4.244, "c": 20.774}, "sites": [["Ga", "3a", 0, 0, 0], ["Al", "3a", 0, 0, 0.4901], ["Sb", "3a", 0, 0, 0.8707], ["As", "3a", 0, 0, 0.3706]]}}, "values": {"formation_energy_eV_per_atom": -0.304, "energy_above_hull_meV_per_atom": 104, "cohesive_energy_eV_per_atom": 3.46, "band_gap_eV": 0.0, "states_at_fermi_level_per_eV_per_atom": 0.004, "unenhanced_sommerfeld_coefficient_mJ_per_K2_per_mol_of_atoms": 0.01, "density_g_per_cm3": 4.72, "volume_Å3_per_atom": 25.81, "magnetic_order": "none", "formation_energy_with_spin_orbit_eV_per_atom": -0.303, "band_gap_with_spin_orbit_eV": 0.0, "states_at_fermi_level_with_spin_orbit_per_eV_per_atom": 0.0, "dimensions_of_bonding": 3, "is_polar": true, "nearest_neighbours_Å": {"Al–As": 2.45, "Ga–As": 2.53, "Al–Sb": 2.6}, "neighbours": {"Ga": "3 As at 2.53 Å and 1 Sb at 2.64 Å [GaAs₃Sb tetrahedron]", "Al": "1 As at 2.45 Å and 3 Sb at 2.60 Å [AlAsSb₃ tetrahedron]", "Sb": "3 Al at 2.60 Å and 1 Ga at 2.64 Å", "As": "1 Al at 2.45 Å and 3 Ga at 2.53 Å [AsAlGa₃ tetrahedron]"}, "lowest_mixture_of_other_formulas": [{"formula": "AlAs", "space_group": "F-43m", "share_of_atoms": 0.5, "formation_energy_eV_per_atom": -0.608, "structure_is_from": "the Materials Project"}, {"formula": "GaSb", "space_group": "F-43m", "share_of_atoms": 0.5, "formation_energy_eV_per_atom": -0.206, "structure_is_from": "the Materials Project"}], "energy_above_that_mixture_meV_per_atom": 104}, "notes_on_the_results": {"notes": ["The states at the Fermi level are averaged over about 0.1 eV. The mesh of k-points doesn't resolve so few, so they and the Sommerfeld coefficient are only rough.", "Through its 3 As, Ga shares corners with 6 Ga (Ga–As–Ga 111°). That count leaves out Al and Sb.", "The formation energy is relative to α-Ga, fcc Al, rhombohedral Sb and grey As.", "No moments survive from a start with parallel spins.", "Any gap is under 0.05 eV, as the valence and conduction bands touch or nearly do.", "With spin–orbit coupling it has no gap, as the valence and conduction bands touch. Without it there is none, as they touch.", "Its bands, in r²SCAN+rVV10, touch or overlap only slightly, and that functional can close a real gap."]}, "run_times": {"relaxation_and_ground_state": ["The learned potential PET-MAD, first guess at the structure, which DFT may not use (4 atoms): 12 s on 4 vCPUs (AMD EPYC).", "r²SCAN+rVV10 single point, 3 runs (4 atoms): from 4 s (108 k-points, spin-polarised) to 9 s (338 k-points, spin-polarised, light settings) on 4 vCPUs, summing to 19 s.", "r²SCAN+rVV10 relaxation (4 atoms, 392 k-points, 7 steps): 19 s on 4 vCPUs (Intel Xeon 6975P-C).", "r²SCAN+rVV10 relaxation (4 atoms, 2,048 k-points, 5 steps): 11 s on 16 vCPUs (AMD EPYC).", "r²SCAN+rVV10 single point with band energies (4 atoms, 500 k-points, bands at 213 k-points): 3 s on one H100 GPU.", "r²SCAN+rVV10 single point with band energies, 2 runs (4 atoms, 500 k-points): 8 s (bands at 3 k-points) and 28 s (bands at 663 k-points) on 4 vCPUs (Intel Xeon).", "r²SCAN+rVV10 single point with density of states (4 atoms, 1,372 k-points): 18 s on 4 vCPUs (AMD EPYC 9R45).", "r²SCAN+rVV10+SOC single point with density of states (4 atoms, 1,372 k-points): 26 s on 16 vCPUs (AMD EPYC).", "r²SCAN+rVV10+SOC single point with band energies (4 atoms, 1,372 k-points, bands at 9 k-points): 23 s on 4 vCPUs (AMD EPYC 9R45).", "r²SCAN+rVV10+SOC single point with band energies (4 atoms, 1,372 k-points, with a search for the band edges over many further k-points): 4 s on one H100 GPU.", "Together these used 18 vCPU-minutes and 7 s of an H100."]}}